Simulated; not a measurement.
{"material": "amorphous Ti₀.₉Zr₀.₁O₂ on GaP", "family": "amorphous insulators on silicon, germanium and other cubic channels", "design": {"channel": "GaP", "host": "Ti", "guest": "Zr", "share": 0.1, "nitrogen": 0}, "what": "one periodic stack of amorphous Ti₀.₉Zr₀.₁O₂ and GaP(001), with two interfaces", "formula": "Ga48Ti36Zr4O92P40", "method": "A stack is periodic, with two abrupt interfaces on GaP(001), and has no native oxide, interlayer, hydrogen or fixed charge. Both of the channel's faces end in Ga. The insulator has just enough extra anions to take the electrons of the faces' cut bonds. The insulator was melted and quenched between the faces by the learned potential PET-MAD, with every mass set to 25 u, under restraints that keep the channel whole, its back bonds free of anions, the anions apart and the film unpolarised. Then r²SCAN relaxed it for up to about eight steps at one k-point, with the channel's inner planes held, and lined up the two sides by the potentials at their atoms. The insulator's edges are medians over 6 cells of the glass alone, which PET-MAD quenched and r²SCAN relaxed. They are from PBE0 with 1/ε∞ of exact exchange, in one snapshot of PET-MAD's zero-point and 300 K vibrations. The channel's edges are HSE06's at r²SCAN's lattice, with the valence edge raised as spin–orbit coupling raises r²SCAN's. The code is our DFT code, but for the channel's lattice and spin–orbit shift and the glass's ε∞, which are VASP's.", "check_against_measurements": {"summary": "This method failed its check, against internal photoemission from one group on 12 channels and photoemission from seven groups on silicon. Between channels, a change in the insulator's conduction edge over the channel's valence edge was 0.68 eV off (root mean square), where 0.5 was allowed and predicting no change gives 0.70. A change of insulator was 0.69 eV off for electrons, against 0.64, and 0.87 for holes, against 0.92. Without silica, both were about twice as far off as predicting no change. Against internal photoemission, the conduction edges of insulators other than silica lay 0.5 eV too low on silicon, on average, and 0.5 eV too high on germanium. Barriers for holes were 0.7 eV too high on average, and Al₂O₃'s and HfO₂'s on silicon 0.9 to 2.3 eV too high. Nine of the alloy channels weren't compared, SiGe among them. The channel's gap, which the barrier for electrons subtracts, is unchecked, as are the density, the permittivity and the bonds.", "properties": {}}, "caveats": ["The potential feels no long-range field, and it sets where the ions near the interface end up, and so the interface's dipole. Melting eight pairs again in r²SCAN moved their mean barriers by up to 0.7 eV, and the standard errors leave that out.", "A stack has a gap if r²SCAN gives it over 0.3 eV at its one k-point. The others are averaged in, and the mean is unsound if they are the majority.", "By our own rule, a cell is partly crystallised if its cations' strongest Bragg peak is over half a perfect crystal's. Glassy ones have 0.15 to 0.4 of it, and some lie between.", "The hybrid's gaps of these glasses can miss those of real films by about 2 eV either way. Silica's is 9.9 eV against a measured 8.9 (Afanas'ev and Stesmans, 2000)."], "this_stack": {"electron_barrier_ev": 0.115, "hole_barrier_ev": 2.484, "r2scan_gap_at_one_k_point_ev": 1.463}, "mean_of_all_stacks": {"electron_barrier_ev": 0.185, "hole_barrier_ev": 2.413, "percent_with_a_gap": 100.0}, "partly_crystallised": false, "strongest_bragg_peak_of_the_cations": 0.23, "mean_atom_of_the_channel_faces": {"bonds_to_insulator_anions": 2.0, "bonds_to_insulator_cations": 0.125, "bonds_along_the_face": 0.0, "share_with_under_four_bonds": 0.0}, "largest_force_left_ev_angstrom": 0.085, "quench_ps": 14.1, "structure_from_learned_potential": {"lattice_angstrom": [[10.9, 0.0, 0.0], [0.0, 10.9, 0.0], [0.0, 0.0, 30.307]], "sites_fractional": [["Ga", 0.9924, 0.9717, 0.4527], ["Ga", 0.2708, 0.2704, 0.4416], ["Ga", 0.9951, 0.5001, 0.4529], ["Ga", 0.2744, 0.7696, 0.4541], ["Ga", 0.4796, 0.988, 0.4498], ["Ga", 0.784, 0.2643, 0.4466], ["Ga", 0.4946, 0.4811, 0.4454], ["Ga", 0.7759, 0.771, 0.4536], ["P", 0.1268, 0.3866, 0.4053], ["P", 0.374, 0.1213, 0.4012], ["P", 0.1287, 0.867, 0.4058], ["P", 0.3772, 0.6249, 0.4065], ["P", 0.635, 0.3684, 0.4039], ["P", 0.8886, 0.1187, 0.4059], ["P", 0.6288, 0.8761, 0.4088], ["P", 0.879, 0.6304, 0.4072], ["Ga", 0.0042, 0.2515, 0.3603], ["Ga", 0.2451, 0.9966, 0.3596], ["Ga", 0.003, 0.7499, 0.36], ["Ga", 0.2534, 0.5069, 0.3596], ["Ga", 0.5029, 0.2484, 0.3592], ["Ga", 0.7511, 0.0009, 0.3615], ["Ga", 0.5038, 0.7506, 0.3618], ["Ga", 0.7532, 0.503, 0.3606], ["P", 0.125, 0.125, 0.3147], ["P", 0.375, 0.375, 0.3147], ["P", 0.125, 0.625, 0.3147], ["P", 0.375, 0.875, 0.3147], ["P", 0.625, 0.125, 0.3147], ["P", 0.875, 0.375, 0.3147], ["P", 0.625, 0.625, 0.3147], ["P", 0.875, 0.875, 0.3147], ["Ga", 0.0, 0.0, 0.2697], ["Ga", 0.25, 0.25, 0.2697], ["Ga", 0.0, 0.5, 0.2697], ["Ga", 0.25, 0.75, 0.2697], ["Ga", 0.5, 0.0, 0.2697], ["Ga", 0.75, 0.25, 0.2697], ["Ga", 0.5, 0.5, 0.2697], ["Ga", 0.75, 0.75, 0.2697], ["P", 0.125, 0.375, 0.2248], ["P", 0.375, 0.125, 0.2248], ["P", 0.125, 0.875, 0.2248], ["P", 0.375, 0.625, 0.2248], ["P", 0.625, 0.375, 0.2248], ["P", 0.875, 0.125, 0.2248], ["P", 0.625, 0.875, 0.2248], ["P", 0.875, 0.625, 0.2248], ["Ga", 0.0, 0.25, 0.1798], ["Ga", 0.25, 0.0, 0.1798], ["Ga", 0.0, 0.75, 0.1798], ["Ga", 0.25, 0.5, 0.1798], ["Ga", 0.5, 0.25, 0.1798], ["Ga", 0.75, 0.0, 0.1798], ["Ga", 0.5, 0.75, 0.1798], ["Ga", 0.75, 0.5, 0.1798], ["P", 0.125, 0.125, 0.1349], ["P", 0.375, 0.375, 0.1349], ["P", 0.125, 0.625, 0.1349], ["P", 0.375, 0.875, 0.1349], ["P", 0.625, 0.125, 0.1349], ["P", 0.875, 0.375, 0.1349], ["P", 0.625, 0.625, 0.1349], ["P", 0.875, 0.875, 0.1349], ["Ga", 0.9986, 0.0025, 0.0869], ["Ga", 0.2467, 0.2533, 0.0914], ["Ga", 0.9963, 0.507, 0.089], ["Ga", 0.2476, 0.7508, 0.0883], ["Ga", 0.5022, 0.9965, 0.092], ["Ga", 0.7493, 0.2537, 0.0888], ["Ga", 0.4973, 0.5042, 0.0874], ["Ga", 0.7471, 0.7537, 0.0882], ["P", 0.1213, 0.3753, 0.047], ["P", 0.3768, 0.1253, 0.0521], ["P", 0.1257, 0.8762, 0.0413], ["P", 0.3698, 0.6296, 0.0391], ["P", 0.6266, 0.3827, 0.0422], ["P", 0.8762, 0.1356, 0.0409], ["P", 0.6133, 0.8727, 0.0433], ["P", 0.8807, 0.6432, 0.0429], ["Ga", 0.9844, 0.2822, 0.9954], ["Ga", 0.2642, 0.0027, 0.0034], ["Ga", 0.0222, 0.7464, 0.9902], ["Ga", 0.2258, 0.5102, 0.9998], ["Ga", 0.5068, 0.2336, 0.0066], ["Ga", 0.7283, 0.0181, 0.0046], ["Ga", 0.4652, 0.7799, 0.9925], ["Ga", 0.7715, 0.502, 0.0011], ["O", 0.7011, 0.8232, 0.7902], ["Ti", 0.6451, 0.5897, 0.5407], ["Ti", 0.6638, 0.3033, 0.6231], ["O", 0.3802, 0.88, 0.4758], ["Ti", 0.8066, 0.8288, 0.5547], ["Ti", 0.7306, 0.5868, 0.8986], ["O", 0.9612, 0.0976, 0.6676], ["O", 0.1861, 0.7688, 0.5916], ["O", 0.2416, 0.6873, 0.8087], ["Ti", 0.2301, 0.2508, 0.9384], ["Zr", 0.0403, 0.478, 0.92], ["O", 0.3864, 0.1358, 0.6404], ["O", 0.2064, 0.5311, 0.5863], ["O", 0.0215, 0.5214, 0.5136], ["O", 0.8108, 0.9792, 0.8667], ["O", 0.0871, 0.2621, 0.6305], ["O", 0.4988, 0.2354, 0.7174], ["O", 0.9728, 0.4617, 0.5948], ["O", 0.6972, 0.5819, 0.9555], ["Ti", 0.2564, 0.0304, 0.8496], ["Ti", 0.1015, 0.4483, 0.6299], ["O", 0.2462, 0.4219, 0.9483], ["Ti", 0.0378, 0.8716, 0.6029], ["Ti", 0.3837, 0.483, 0.6068], ["O", 0.0604, 0.3956, 0.6968], ["O", 0.8089, 0.9225, 0.9642], ["O", 0.6481, 0.1759, 0.6555], ["O", 0.4488, 0.7694, 0.7519], ["O", 0.3315, 0.0905, 0.5548], ["O", 0.5786, 0.2225, 0.5666], ["Zr", 0.2039, 0.5118, 0.7199], ["O", 0.9067, 0.8641, 0.7166], ["O", 0.2009, 0.443, 0.7842], ["O", 0.6704, 0.3173, 0.8049], ["Ti", 0.2645, 0.8106, 0.7696], ["O", 0.4989, 0.5965, 0.5797], ["Ti", 0.0233, 0.1103, 0.8056], ["O", 0.8604, 0.6591, 0.693], ["O", 0.2822, 0.4203, 0.6563], ["O", 0.4001, 0.045, 0.8863], ["Ti", 0.8842, 0.035, 0.7199], ["O", 0.901, 0.9957, 0.7848], ["O", 0.7543, 0.7061, 0.5103], ["O", 0.2349, 0.7086, 0.7158], ["Ti", 0.4851, 0.6427, 0.7102], ["O", 0.5853, 0.9558, 0.9183], ["O", 0.0042, 0.162, 0.7441], ["Ti", 0.5612, 0.354, 0.8478], ["O", 0.5935, 0.229, 0.8864], ["O", 0.7782, 0.2079, 0.505], ["O", 0.319, 0.9492, 0.7998], ["O", 0.6294, 0.5686, 0.7222], ["O", 0.4975, 0.8356, 0.8464], ["O", 0.0533, 0.6093, 0.7588], ["O", 0.5015, 0.3779, 0.6363], ["Ti", 0.6183, 0.1154, 0.7161], ["Ti", 0.6666, 0.1148, 0.5326], ["O", 0.097, 0.599, 0.9721], ["O", 0.9331, 0.9987, 0.5787], ["Ti", 0.0856, 0.2311, 0.6926], ["O", 0.851, 0.8342, 0.6228], ["O", 0.019, 0.8147, 0.9336], ["O", 0.2445, 0.229, 0.7063], ["Ti", 0.96, 0.1485, 0.6051], ["O", 0.055, 0.2918, 0.9383], ["Ti", 0.5419, 0.871, 0.7897], ["O", 0.2345, 0.2189, 0.4981], ["O", 0.748, 0.4167, 0.658], ["O", 0.6774, 0.733, 0.5822], ["Ti", 0.3332, 0.0021, 0.6117], ["O", 0.6125, 0.4978, 0.8687], ["O", 0.1873, 0.1237, 0.9728], ["O", 0.408, 0.348, 0.4682], ["O", 0.0732, 0.8249, 0.6608], ["Ti", 0.7408, 0.896, 0.9118], ["O", 0.7644, 0.1695, 0.7402], ["Ti", 0.0873, 0.8066, 0.8809], ["O", 0.3907, 0.52, 0.7264], ["Ti", 0.8388, 0.8711, 0.822], ["Ti", 0.2358, 0.7486, 0.6503], ["O", 0.8806, 0.519, 0.8914], ["Ti", 0.1563, 0.1074, 0.5365], ["Ti", 0.4292, 0.8612, 0.9009], ["O", 0.1094, 0.6381, 0.8784], ["O", 0.1528, 0.0142, 0.5958], ["Zr", 0.8979, 0.37, 0.5417], ["O", 0.8849, 0.3821, 0.4714], ["O", 0.4141, 0.2294, 0.9532], ["O", 0.2983, 0.8984, 0.6593], ["O", 0.5402, 0.1036, 0.4922], ["O", 0.8236, 0.2416, 0.5935], ["O", 0.2388, 0.2074, 0.8807], ["O", 0.9796, 0.76, 0.5582], ["Ti", 0.5297, 0.7492, 0.6138], ["O", 0.0993, 0.0067, 0.4977], ["O", 0.3995, 0.6591, 0.6501], ["Ti", 0.7784, 0.5136, 0.7049], ["O", 0.7326, 0.9813, 0.6936], ["O", 0.1996, 0.6905, 0.5013], ["O", 0.3718, 0.9118, 0.9703], ["O", 0.0276, 0.2196, 0.5501], ["O", 0.7061, 0.9591, 0.5484], ["O", 0.1105, 0.8586, 0.7551], ["Ti", 0.7796, 0.8131, 0.6749], ["Ti", 0.2355, 0.3196, 0.8296], ["O", 0.1133, 0.5972, 0.6648], ["O", 0.19, 0.1683, 0.8041], ["O", 0.8968, 0.4164, 0.9749], ["O", 0.4815, 0.7341, 0.9339], ["O", 0.612, 0.7624, 0.6685], ["O", 0.1227, 0.4242, 0.8584], ["O", 0.0873, 0.9977, 0.8498], ["O", 0.4587, 0.8877, 0.5961], ["O", 0.3985, 0.3494, 0.8326], ["O", 0.2544, 0.8681, 0.8831], ["O", 0.5656, 0.5554, 0.492], ["O", 0.7501, 0.7502, 0.882], ["Ti", 0.8161, 0.2883, 0.7812], ["O", 0.9284, 0.2345, 0.8236], ["Ti", 0.3884, 0.2716, 0.6751], ["Ti", 0.121, 0.5748, 0.817], ["Ti", 0.5199, 0.1223, 0.9215], ["O", 0.7339, 0.4551, 0.5548], ["O", 0.8722, 0.8866, 0.4812], ["O", 0.8455, 0.4254, 0.7511], ["Zr", 0.4153, 0.2371, 0.5265], ["Ti", 0.0381, 0.7447, 0.7172], ["O", 0.3743, 0.3791, 0.5624], ["Ti", 0.1157, 0.6414, 0.5466], ["O", 0.6176, 0.1279, 0.9772], ["O", 0.9724, 0.7792, 0.8332], ["O", 0.5543, 0.0151, 0.7586]]}, "structure_after_r2scan": {"lattice_angstrom": [[10.9, 0.0, 0.0], [0.0, 10.9, 0.0], [0.0, 0.0, 30.307]], "sites_fractional": [["Ga", 0.9866, 0.9672, 0.4532], ["Ga", 0.2658, 0.2668, 0.4418], ["Ga", 0.9921, 0.4962, 0.4534], ["Ga", 0.2716, 0.7656, 0.4549], ["Ga", 0.4761, 0.9839, 0.4499], ["Ga", 0.78, 0.2608, 0.4467], ["Ga", 0.4889, 0.4765, 0.4459], ["Ga", 0.7718, 0.7671, 0.4532], ["P", 0.1241, 0.3846, 0.4054], ["P", 0.3718, 0.1193, 0.4017], ["P", 0.1263, 0.8647, 0.4066], ["P", 0.3743, 0.6224, 0.4068], ["P", 0.6322, 0.3672, 0.4044], ["P", 0.8862, 0.116, 0.4062], ["P", 0.6263, 0.8742, 0.4088], ["P", 0.8774, 0.6278, 0.4073], ["Ga", 0.0021, 0.2495, 0.3604], ["Ga", 0.2434, 0.9945, 0.3596], ["Ga", 0.0014, 0.7482, 0.36], ["Ga", 0.2515, 0.5046, 0.3594], ["Ga", 0.501, 0.2469, 0.3593], ["Ga", 0.7494, 0.999, 0.3612], ["Ga", 0.5015, 0.7488, 0.3617], ["Ga", 0.7516, 0.5011, 0.3606], ["P", 0.125, 0.125, 0.3147], ["P", 0.375, 0.375, 0.3147], ["P", 0.125, 0.625, 0.3147], ["P", 0.375, 0.875, 0.3147], ["P", 0.625, 0.125, 0.3147], ["P", 0.875, 0.375, 0.3147], ["P", 0.625, 0.625, 0.3147], ["P", 0.875, 0.875, 0.3147], ["Ga", 0.0, 0.0, 0.2697], ["Ga", 0.25, 0.25, 0.2697], ["Ga", 0.0, 0.5, 0.2697], ["Ga", 0.25, 0.75, 0.2697], ["Ga", 0.5, 0.0, 0.2697], ["Ga", 0.75, 0.25, 0.2697], ["Ga", 0.5, 0.5, 0.2697], ["Ga", 0.75, 0.75, 0.2697], ["P", 0.125, 0.375, 0.2248], ["P", 0.375, 0.125, 0.2248], ["P", 0.125, 0.875, 0.2248], ["P", 0.375, 0.625, 0.2248], ["P", 0.625, 0.375, 0.2248], ["P", 0.875, 0.125, 0.2248], ["P", 0.625, 0.875, 0.2248], ["P", 0.875, 0.625, 0.2248], ["Ga", 0.0, 0.25, 0.1798], ["Ga", 0.25, 0.0, 0.1798], ["Ga", 0.0, 0.75, 0.1798], ["Ga", 0.25, 0.5, 0.1798], ["Ga", 0.5, 0.25, 0.1798], ["Ga", 0.75, 0.0, 0.1798], ["Ga", 0.5, 0.75, 0.1798], ["Ga", 0.75, 0.5, 0.1798], ["P", 0.125, 0.125, 0.1349], ["P", 0.375, 0.375, 0.1349], ["P", 0.125, 0.625, 0.1349], ["P", 0.375, 0.875, 0.1349], ["P", 0.625, 0.125, 0.1349], ["P", 0.875, 0.375, 0.1349], ["P", 0.625, 0.625, 0.1349], ["P", 0.875, 0.875, 0.1349], ["Ga", 0.9981, 0.0021, 0.0873], ["Ga", 0.2465, 0.253, 0.0916], ["Ga", 0.9962, 0.5064, 0.0893], ["Ga", 0.2475, 0.7505, 0.0884], ["Ga", 0.5019, 0.9965, 0.0921], ["Ga", 0.7485, 0.2533, 0.0888], ["Ga", 0.497, 0.5041, 0.0876], ["Ga", 0.7462, 0.7541, 0.0886], ["P", 0.1196, 0.3737, 0.0471], ["P", 0.3758, 0.1246, 0.052], ["P", 0.1243, 0.8752, 0.0416], ["P", 0.3688, 0.6285, 0.039], ["P", 0.6248, 0.3811, 0.0419], ["P", 0.8736, 0.1333, 0.0409], ["P", 0.612, 0.8719, 0.043], ["P", 0.8787, 0.6419, 0.0433], ["Ga", 0.9815, 0.2795, 0.9962], ["Ga", 0.2632, 0.0018, 0.0037], ["Ga", 0.0188, 0.7436, 0.9916], ["Ga", 0.224, 0.5087, 0.9999], ["Ga", 0.505, 0.2321, 0.0059], ["Ga", 0.7251, 0.0175, 0.0037], ["Ga", 0.4634, 0.7796, 0.9928], ["Ga", 0.7689, 0.5009, 0.0015], ["O", 0.6989, 0.8044, 0.7899], ["Ti", 0.6398, 0.5843, 0.5403], ["Ti", 0.6529, 0.2912, 0.6235], ["O", 0.3778, 0.8758, 0.4766], ["Ti", 0.8008, 0.8236, 0.553], ["Ti", 0.7254, 0.5812, 0.8988], ["O", 0.9464, 0.0892, 0.6677], ["O", 0.1801, 0.7615, 0.592], ["O", 0.2293, 0.6843, 0.809], ["Ti", 0.2237, 0.2478, 0.9393], ["Zr", 0.0336, 0.475, 0.9224], ["O", 0.3802, 0.1222, 0.6398], ["O", 0.2004, 0.5242, 0.5884], ["O", 0.0182, 0.5146, 0.5144], ["O", 0.8057, 0.9688, 0.8657], ["O", 0.0772, 0.2516, 0.6311], ["O", 0.4861, 0.2178, 0.7179], ["O", 0.9674, 0.4524, 0.5953], ["O", 0.6952, 0.5824, 0.9558], ["Ti", 0.2432, 0.0278, 0.8503], ["Ti", 0.094, 0.4389, 0.631], ["O", 0.2408, 0.4191, 0.9483], ["Ti", 0.0304, 0.862, 0.6024], ["Ti", 0.3756, 0.4713, 0.6081], ["O", 0.0541, 0.3829, 0.6979], ["O", 0.803, 0.9209, 0.9627], ["O", 0.641, 0.1653, 0.6564], ["O", 0.4395, 0.7617, 0.7523], ["O", 0.3244, 0.083, 0.5547], ["O", 0.5719, 0.218, 0.5671], ["Zr", 0.192, 0.5038, 0.7214], ["O", 0.8985, 0.8549, 0.7151], ["O", 0.1847, 0.4389, 0.7857], ["O", 0.6487, 0.3158, 0.802], ["Ti", 0.2557, 0.8069, 0.7696], ["O", 0.4954, 0.5819, 0.5818], ["Ti", 0.0077, 0.1014, 0.8059], ["O", 0.8481, 0.6493, 0.6922], ["O", 0.2733, 0.408, 0.6575], ["O", 0.3888, 0.0404, 0.8873], ["Ti", 0.8732, 0.0244, 0.7205], ["O", 0.8904, 0.9818, 0.7849], ["O", 0.7499, 0.6997, 0.5096], ["O", 0.225, 0.7009, 0.7159], ["Ti", 0.4722, 0.6328, 0.7108], ["O", 0.5791, 0.9534, 0.9172], ["O", 0.9969, 0.1444, 0.7443], ["Ti", 0.5477, 0.351, 0.848], ["O", 0.5844, 0.2233, 0.8847], ["O", 0.7728, 0.2046, 0.5052], ["O", 0.3011, 0.9465, 0.8006], ["O", 0.6171, 0.5592, 0.7223], ["O", 0.4895, 0.8327, 0.8458], ["O", 0.0419, 0.6047, 0.7592], ["O", 0.4914, 0.3642, 0.638], ["Ti", 0.6077, 0.1009, 0.7168], ["Ti", 0.662, 0.1114, 0.5332], ["O", 0.0935, 0.5969, 0.9732], ["O", 0.9266, 0.9901, 0.5791], ["Ti", 0.0751, 0.218, 0.6927], ["O", 0.8422, 0.8243, 0.6218], ["O", 0.0138, 0.8098, 0.9343], ["O", 0.2336, 0.2101, 0.7053], ["Ti", 0.9494, 0.1406, 0.6053], ["O", 0.0494, 0.2884, 0.9388], ["Ti", 0.5411, 0.8561, 0.7898], ["O", 0.2275, 0.2127, 0.498], ["O", 0.7361, 0.4094, 0.6573], ["O", 0.6674, 0.7287, 0.5804], ["Ti", 0.3243, 0.9897, 0.6102], ["O", 0.6053, 0.4909, 0.87], ["O", 0.1815, 0.122, 0.9742], ["O", 0.4023, 0.344, 0.4693], ["O", 0.0652, 0.8161, 0.6605], ["Ti", 0.7331, 0.8897, 0.9112], ["O", 0.7531, 0.1595, 0.7405], ["Ti", 0.0821, 0.802, 0.8818], ["O", 0.3783, 0.512, 0.7283], ["Ti", 0.8334, 0.8539, 0.823], ["Ti", 0.2288, 0.7404, 0.6508], ["O", 0.8754, 0.5164, 0.8917], ["Ti", 0.1496, 0.1013, 0.5367], ["Ti", 0.4218, 0.8587, 0.9012], ["O", 0.1062, 0.6329, 0.8804], ["O", 0.1468, 0.0034, 0.5957], ["Zr", 0.8924, 0.3641, 0.5411], ["O", 0.8822, 0.3774, 0.4715], ["O", 0.408, 0.2263, 0.9532], ["O", 0.2905, 0.8892, 0.6598], ["O", 0.5361, 0.0996, 0.4928], ["O", 0.8136, 0.2325, 0.5933], ["O", 0.2275, 0.2016, 0.8814], ["O", 0.9742, 0.7517, 0.5577], ["Ti", 0.5219, 0.7365, 0.6129], ["O", 0.0931, 0.9987, 0.4988], ["O", 0.3906, 0.6488, 0.6512], ["Ti", 0.7657, 0.505, 0.7041], ["O", 0.7198, 0.9681, 0.6952], ["O", 0.197, 0.6843, 0.5022], ["O", 0.3705, 0.9111, 0.9702], ["O", 0.0193, 0.2119, 0.5506], ["O", 0.7016, 0.9556, 0.5488], ["O", 0.1019, 0.8523, 0.7541], ["Ti", 0.7706, 0.8024, 0.6738], ["Ti", 0.2208, 0.3161, 0.8309], ["O", 0.1024, 0.5873, 0.6663], ["O", 0.1728, 0.1646, 0.8056], ["O", 0.8945, 0.4151, 0.9756], ["O", 0.4777, 0.733, 0.9339], ["O", 0.6046, 0.7508, 0.6672], ["O", 0.1101, 0.4199, 0.8598], ["O", 0.0756, 0.9887, 0.8505], ["O", 0.4472, 0.8736, 0.5952], ["O", 0.3844, 0.3484, 0.8346], ["O", 0.2464, 0.8631, 0.8843], ["O", 0.5547, 0.5542, 0.4928], ["O", 0.7454, 0.7439, 0.8806], ["Ti", 0.7962, 0.2826, 0.7808], ["O", 0.9082, 0.2247, 0.822], ["Ti", 0.378, 0.2563, 0.675], ["Ti", 0.1071, 0.5742, 0.8189], ["Ti", 0.5114, 0.1188, 0.9211], ["O", 0.7304, 0.4508, 0.5534], ["O", 0.8653, 0.8833, 0.4821], ["O", 0.8343, 0.4163, 0.7498], ["Zr", 0.4084, 0.2294, 0.5261], ["Ti", 0.0292, 0.736, 0.7169], ["O", 0.3648, 0.3662, 0.5644], ["Ti", 0.1119, 0.6338, 0.5471], ["O", 0.6132, 0.1255, 0.9761], ["O", 0.9695, 0.7634, 0.833], ["O", 0.5497, 0.0038, 0.7619]]}, "definitions": "The barrier for holes is the channel's valence edge less the insulator's, and that for electrons is the insulator's conduction edge less the channel's. By our own rule, the glass's valence edge passes over one filled level for every 20 anions, which in oxides usually puts it 0.2 to 0.7 eV under the highest, and with nitrogen can put it further. Its conduction edge passes over up to as many empty levels that are spread over fewer than ten atoms.", "run_times": ["r²SCAN and HSE06 on the channel's crystal in our DFT code (8 atoms): 15 s on 16 vCPUs (AMD EPYC).", "melt, quench and vibrations of the glass with PET-MAD, 6 runs (102 atoms): 1,871 to 3,181 s each on 4 vCPUs (AMD EPYC).", "r²SCAN relaxation of the glass in our DFT code, 6 runs (102 atoms): 281 to 571 s each on 16 vCPUs (AMD EPYC, Intel Xeon).", "levels of the glass in our DFT code, once with HSE06 and twice with dielectric-dependent PBE0, 6 runs (102 atoms): 290 to 470 s each on 16 vCPUs (AMD EPYC, Intel Xeon).", "melt and quench of the insulator on the channel with PET-MAD, 10 runs (220 atoms): 668 to 1,738 s each on 16 vCPUs (AMD EPYC, Intel Xeon).", "r²SCAN relaxation of the stack in our DFT code, 10 runs (220 atoms): 208 to 366 s each on 16 vCPUs (Intel Xeon)."]}